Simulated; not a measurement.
{"title": "Electromigration: the electrons' wind on Cu as it jumps into a vacancy of CuAl", "method": "Plane-wave PAW DFT, at 570 eV with a Fermi–Dirac smearing of 0.1 eV and no spin–orbit coupling, in a cell of 100 sites at the cold lattice. r²SCAN relaxed this named jump's ends, from shaken starts, and its path, by a nudged elastic band of five images that also tried three routes to the side, and searched its start and top for lower electronic states. Other routes through the crystal weren't searched here. On a spline through that band, and with no further relaxation, 11 images gave self-consistent Hamiltonians on 4×4×4 k-points, which the program projected on s, p and d orbitals on 2×2×2. The highest energy is that of a parabola through the top three. The wind is from our own script, and not from that program. It sets each Hamiltonian into the infinite crystal, solves for the scattered waves at the Fermi level (broadened by 0.06 eV) to all orders, fills them as a current would with one relaxation time for all, and sums their work on the atom and its yielding neighbours. Between images it interpolates the Hamiltonians by a cubic, and takes more points of that wherever the force peaks. PBEsol, RPBE and LAK take the same path, scaled to each one's own volume of the crystal, and start from the same spin state. This is a jump in the bulk, whereas atoms in a thin line mostly move along its boundaries and faces. LAK's energies aren't given.", "our tests": "From cells of 64 sites to ones of 108 or 125, r²SCAN's K changed by 1 to 11% for the own atoms of Al, Cu and Mo, by 9 µΩ·cm (over half of a value near zero) for Rh's, and by 40% for Ni in NiAl. From about 100 sites to twice as many, it changed by 7% for that jump and by 4% for one of Al in CuAl2. Twice as many images changed it by 2% or less for Mn in Cu and Nb in Al3Nb, by 3 and 12 µΩ·cm (17% and nearly all, of values near zero) for Ir in IrAl and Rh in RhSi, and by 6 to 48% for Co in Cu, Rh, Ir, W and Co2Si, whose electronic state seems to switch on the way. A band of 11 images changed it by at most 5% in five crooked jumps, and twice the broadening raised Mo's by 11%. On unrelaxed jumps in PBEsol, a rough second route through the program's own linear response gave the force at the top within about 15% in Cu and Al and 35% in Mo. The single relaxation time is untested, and matters most where electrons and holes nearly cancel.", "lab check": "This method missed its lab check. Against 14 firmly measured effective charges times resistivities, nearly all in noble or simple metals, the main method had the wrong sign in 1 (sodium, whose cold cell distorted), and erred by a factor of 1.7 on average, with a wrong sign counted as tenfold. Against 14 less certain ones it had the wrong sign in 4, and the factor was 3.3. In transition metals its sign was wrong in 3 of 4. Most measurements include the direct force, and laboratories differ severalfold. We found none for Ru, Mo, Rh, Ir, W or a compound.", "host": {"formula": "CuAl", "structure": "space group C2/m", "space group": "C2/m (12)", "a, b and c in r²SCAN, Å": [11.977, 4.065, 6.856], "α, β and γ, degrees": [90.0, 124.9, 90.0]}, "jump": {"sites": "from the Cu site 4i (number 1) to the Cu site 4i (number 2)", "length, Å": 2.62, "in units of a, b and c": [0.13, -0.5, -0.01], "its path, in r²SCAN": "With its copies this jump leads only along chains."}, "result": {"about": "K is the current's work over the whole jump, divided by the jump's length, the charge e and the current density. It's negative where the atom is pushed along the electrons' flow, towards the anode, and K over the metal's resistivity is the wind's part of this jump's effective charge Z*. The field's direct force isn't in it. An element's measured Z* combines all the jumps that carry it through the crystal, and a solute's also has the flow of vacancies around it.", "the wind's coefficient K, in µΩ·cm, for a current along the jump": {"r²SCAN": -84, "PBEsol": -83, "RPBE": -78, "LAK": -80}, "K with the Fermi level 0.05 eV lower and higher, in r²SCAN": [-84, -83], "direction": "As calculated, with the current along the jump, the wind pushes it along the electrons' flow in each method, and their range is 7% of their mean.", "the size of its mean force at 10 MA/cm², in r²SCAN, eV/µm": 0.084, "the highest energy over the start, with no current, eV": {"r²SCAN": 1.45, "PBEsol": 1.32, "RPBE": 1.14}, "rates": {"about": "The common logarithm of (kT/h) exp(−E/kT), per second, for this jump once the vacancy is there, with the highest energy as E. The prefactor is assumed, so it may be a power of ten or two off. In our tests, larger cells changed such barriers by up to 7%, or by up to about 2.5 powers of ten at 105 °C.", "105 °C": {"r²SCAN": -6.4, "PBEsol": -4.7, "RPBE": -2.3}, "400 °C": {"r²SCAN": 2.3, "PBEsol": 3.3, "RPBE": 4.6}}, "the highest energy over the end, for the jump back, eV": {"r²SCAN": 1.25, "PBEsol": 1.19, "RPBE": 1.0}}, "along the path, in r²SCAN": {"the atom's progress along the jump at each image, Å": [-0.02, 0.15, 0.38, 0.67, 0.99, 1.31, 1.63, 1.95, 2.25, 2.47, 2.64], "energy at each image, eV": [0.0, 0.13, 0.44, 0.88, 1.28, 1.45, 1.34, 1.0, 0.59, 0.3, 0.2], "K in each stretch between images, µΩ·cm": [43, 16, -46, -138, -203, -191, -119, -45, 2, 28], "its nearest atoms in r²SCAN, Å": {"at the start": ["1 Al at 2.37", "1 Al at 2.42", "1 Al at 2.50", "1 Al at 2.52", "1 Cu at 2.53", "1 Al at 2.58", "1 Cu at 2.59", "1 Cu at 2.61", "1 Al at 2.63", "1 Al at 2.68"], "at the top": ["1 Al at 2.33", "1 Al at 2.37", "2 Al at 2.42", "1 Cu at 2.61", "1 Cu at 2.67"]}, "the whole defect's resistivity, µΩ·cm per at.%": {"by our script, with Ziman's formula, along the jump": {"at the start": 2.84, "at the middle image": 11.3}, "at the start, as a mean over directions": {"by that formula": 2.95, "by the program's own solver, in r²SCAN": 2.88}}}, "series": ["The electrons' wind on the host atoms in conductors for wiring"], "structures, in r²SCAN": {"crystal": {"primitive vectors, Å": [[0.0, -4.0646, 0.0], [-5.9887, 2.0323, 0.0005], [-2.067, 2.0323, -5.6235]], "atoms, Å": ["Al -4.0278 0 -2.8115", "Al -2.0112 -2.0323 -3.0278", "Al -6.0445 2.0323 -2.5952", "Al -1.4504 -2.0323 -0.0246", "Al -6.6052 2.0323 -5.5984", "Cu 0 0 0", "Cu -5.9096 0 -4.2724", "Cu -2.146 0 -1.3506", "Cu -3.792 -2.0323 -1.2823", "Cu -4.2636 2.0323 -4.3407"], "supercell, in primitive vectors": [[-2, 0, 1], [3, 0, 1], [1, 2, 0]]}, "the jump's two sites, Å": [[-5.9096, 0.0, -4.2724], [-4.2636, -2.0323, -4.3407]], "the atom and its nearest at the start, from its first site": ["Cu -0.004 0.017 0.009", "Al 1.866 -0.038 1.461", "Al -2.084 -0.003 1.248", "Al -0.62 -2.033 -1.273", "Al -0.694 2.038 -1.329", "Cu -2.138 -0.002 -1.351", "Al -0.073 -2.031 1.581", "Cu 1.65 2.016 -0.056", "Cu 0.071 -0.017 -2.603", "Al -0.142 2.048 1.681", "Al 2.346 -0.086 -1.281", "Cu 1.701 2.01 -2.685", "Cu 1.714 -2.033 -2.721", "Cu 0.008 4.066 0.004", "Cu -0.005 -4.085 0.01", "Cu -2.19 -2.034 2.897", "Cu 2.114 2.023 2.982", "Cu 2.117 -2.033 2.974", "Cu -2.232 2.033 2.929"], "the atom and its nearest at the top, from its first site": ["Cu 0.685 -1.16 -0.3", "Al -0.972 -2.108 -1.64", "Al 1.754 0.008 1.468", "Al 2.503 0.016 -1.371", "Al -0.097 -2.14 1.766", "Cu 0.071 -0.015 -2.567", "Cu 1.676 -2.017 -2.63", "Cu 0.002 -3.939 -0.048", "Al -1.904 -0.017 1.187", "Cu -2.152 0.006 -1.33", "Cu 1.662 2.023 -0.053", "Al 2.381 -4.003 -1.296", "Cu 3.86 -2.038 -1.359", "Al -0.671 1.973 -1.236", "Al 1.873 -4.042 1.447", "Al 3.846 -2.026 1.186", "Cu 2.136 -2.03 3.007", "Cu 0.075 -4.093 -2.636", "Al -0.127 2.126 1.706", "Cu 1.686 2.031 -2.67", "Al -0.111 -2.036 -4.232"]}, "run_times": ["r²SCAN relaxation of the perfect crystal (10 atoms): 43 s on 8 vCPUs (AMD EPYC).", "r²SCAN relaxations and nudged elastic band in the DFT code (99 atoms): 2,842 s on 16 vCPUs (AMD EPYC).", "r²SCAN single points along a jump, with their models in local orbitals, in the DFT code (99 atoms): 5,205 s on 32 vCPUs (Intel Xeon).", "PBEsol stresses of the perfect crystal, for its volume, in the DFT code (10 atoms): 108 s on 8 vCPUs (AMD EPYC).", "PBEsol single points along a jump, with their models in local orbitals, in the DFT code (99 atoms): 3,397 s on 32 vCPUs (Intel Xeon).", "RPBE stresses of the perfect crystal, for its volume, in the DFT code (10 atoms): 80 s on 8 vCPUs (AMD EPYC).", "RPBE single points along a jump, with their models in local orbitals, in the DFT code (99 atoms): 3,769 s on 32 vCPUs (AMD EPYC 9755).", "LAK stresses of the perfect crystal, for its volume, in the DFT code (10 atoms): 170 s on 8 vCPUs (AMD EPYC).", "LAK single points along a jump, with their models in local orbitals, in the DFT code (99 atoms): 5,033 s on 32 vCPUs (AMD EPYC 9755).", "r²SCAN residual resistivity in the DFT code (99 atoms): 503 s on 16 vCPUs (AMD EPYC)."]}